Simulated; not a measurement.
{"series": "ZrO2 with 1 X on cation sites and 1 Cl on anion sites, in a cell of 32 formula units, stress-free", "what_changes": "the element X", "about": "These values are gathered from the members' own records, and the series may have further members that aren't given here. A pair of members is compared in the methods that have both. The methods disagree on it if two put it in opposite orders, each by more than any stated margin, and it's otherwise too close to tell if one is within that margin. Signs are counted likewise. A percentage is null where the mean size is within the margin. Agreement between methods doesn't show that they're right.", "quantities": [{"quantity": "the monoclinic (P2₁/c) phase's energy over the polar phase's, in meV per formula unit", "methods_and_checks": ["DFT, from structures that the learned potential PET-MAD proposed. Each semilocal functional has its own relaxations, and any other method is a single point on those of r²SCAN+rVV10. The nearest checks against measurements follow, for r²SCAN+rVV10. The tetragonal phase's energy over the monoclinic's at 0 K, against the heats of that change in hot HfO2 and ZrO2: 28% too high on 2 values (mark 30%); the change is 98% off. This missed our marks. Whether the dopants with which one lab found a high remanent polarisation (Y, La, Sr, Ba, Nd, Sm and Er) favour polar over monoclinic HfO2, at 6.25%, more than those with a low one (Al, Ga, In, Mg, Co and Ni): 42 of 42 pairs go the right way. This met our marks. The order within either group wasn't tested. Which way HfO2's phases move with more Y, Sr, Ba, Mg or Ce, against experiment: 5 of 6 go the right way. This met our marks. The wrong one is Mg's."], "members": [{"member": "Al", "r²SCAN+rVV10": -31.2, "r²SCAN": -47.0, "PBEsol": -49.7, "LDA": -37.4, "HSE06": -59.4}, {"member": "Sc", "r²SCAN+rVV10": -34.8, "r²SCAN": -48.0, "PBEsol": -50.8, "LDA": -39.6, "HSE06": -57.5}, {"member": "Y", "r²SCAN+rVV10": -38.7, "r²SCAN": -52.1, "PBEsol": -54.6, "LDA": -43.4, "HSE06": -62.7}, {"member": "La", "r²SCAN+rVV10": -32.1, "r²SCAN": -45.5, "PBEsol": -47.9, "LDA": -36.3, "HSE06": -56.0}], "agreement": {"margin": 2.0, "all methods": {"on_each_member's_sign": {"agree": 4, "disagree": 0}, "on_each_pair's_order": {"agree": 3, "disagree": 0, "too_close_to_tell": 3}}, "r²SCAN against r²SCAN+rVV10": {"on_each_member's_sign": {"agree": 4, "disagree": 0}, "on_each_pair's_order": {"agree": 4, "disagree": 0, "too_close_to_tell": 2}, "mean_difference": -13.9, "mean_absolute_difference_as_percent_of_the_mean_size": 40.8, "mean_absolute_difference_in_changes_between_members_as_percent_of_their_mean_size": 31.0}, "PBEsol against r²SCAN+rVV10": {"on_each_member's_sign": {"agree": 4, "disagree": 0}, "on_each_pair's_order": {"agree": 4, "disagree": 0, "too_close_to_tell": 2}, "mean_difference": -16.6, "mean_absolute_difference_as_percent_of_the_mean_size": 48.4, "mean_absolute_difference_in_changes_between_members_as_percent_of_their_mean_size": 32.5}, "LDA against r²SCAN+rVV10": {"on_each_member's_sign": {"agree": 4, "disagree": 0}, "on_each_pair's_order": {"agree": 5, "disagree": 0, "too_close_to_tell": 1}, "mean_difference": -4.97, "mean_absolute_difference_as_percent_of_the_mean_size": 14.5, "mean_absolute_difference_in_changes_between_members_as_percent_of_their_mean_size": 24.2}, "HSE06 against r²SCAN+rVV10": {"on_each_member's_sign": {"agree": 4, "disagree": 0}, "on_each_pair's_order": {"agree": 3, "disagree": 0, "too_close_to_tell": 3}, "mean_difference": -24.7, "mean_absolute_difference_as_percent_of_the_mean_size": 72.2, "mean_absolute_difference_in_changes_between_members_as_percent_of_their_mean_size": 65.9}}}, {"quantity": "the tetragonal (P4₂/nmc) phase's energy over the polar phase's, in meV per formula unit", "methods_and_checks": ["DFT, from structures that the learned potential PET-MAD proposed. Each semilocal functional has its own relaxations, and any other method is a single point on those of r²SCAN+rVV10. The nearest checks against measurements follow, for r²SCAN+rVV10. The tetragonal phase's energy over the monoclinic's at 0 K, against the heats of that change in hot HfO2 and ZrO2: 28% too high on 2 values (mark 30%); the change is 98% off. This missed our marks. Whether the dopants with which one lab found a high remanent polarisation (Y, La, Sr, Ba, Nd, Sm and Er) favour polar over monoclinic HfO2, at 6.25%, more than those with a low one (Al, Ga, In, Mg, Co and Ni): 42 of 42 pairs go the right way. This met our marks. The order within either group wasn't tested. Which way HfO2's phases move with more Y, Sr, Ba, Mg or Ce, against experiment: 5 of 6 go the right way. This met our marks. The wrong one is Mg's."], "members": [{"member": "Al", "r²SCAN+rVV10": 19.0, "r²SCAN": 22.2, "PBEsol": 19.6, "LDA": 4.3, "HSE06": 24.4}, {"member": "Sc", "note": "Its own record lists a doubt. Of the Hf and Zr that could have eight bonds in the tetragonal cell, fewer keep them in r²SCAN (55%) than in r²SCAN+rVV10 (90%). So that cell has distorted there, and part of the difference between the functionals is one of structure.", "r²SCAN+rVV10": 39.2, "PBEsol": 37.6, "LDA": 29.5, "HSE06": 38.1}, {"member": "Y", "r²SCAN+rVV10": 37.1, "r²SCAN": 35.1, "PBEsol": 34.7, "LDA": 26.4}, {"member": "La", "note": "Its own record lists a doubt. Of the Hf and Zr that could have eight bonds in the tetragonal cell, fewer keep them in r²SCAN (42%) than in r²SCAN+rVV10 (77%). So that cell has distorted there, and part of the difference between the functionals is one of structure.", "r²SCAN+rVV10": 40.2, "PBEsol": 36.7, "LDA": 28.8, "HSE06": 37.3}]}, {"quantity": "the polar phase's gap, in eV", "methods_and_checks": ["DFT, from structures that the learned potential PET-MAD proposed. Each semilocal functional has its own relaxations, and any other method is a single point on those of r²SCAN+rVV10. The gap counts a defect's level. The nearest checks against measurements follow. The HSE06 gap, against a film of Hf0.5Zr0.5O2: 6% too high on 1 value (mark 10%). This met our marks."], "members": [{"member": "Al", "r²SCAN+rVV10": 4.37, "r²SCAN": 4.38, "PBEsol": 3.84, "LDA": 3.84, "HSE06": 5.47}, {"member": "Sc", "r²SCAN+rVV10": 4.34, "r²SCAN": 4.34, "PBEsol": 3.81, "LDA": 3.84, "HSE06": 5.46}, {"member": "Y", "r²SCAN+rVV10": 4.25, "r²SCAN": 4.26, "PBEsol": 3.73, "LDA": 3.75, "HSE06": 5.36}, {"member": "La", "r²SCAN+rVV10": 4.22, "r²SCAN": 4.22, "PBEsol": 3.7, "LDA": 3.71, "HSE06": 5.32}], "agreement": {"margin": 0.03, "all methods": {"on_each_member's_sign": {"agree": 4, "disagree": 0}, "on_each_pair's_order": {"agree": 4, "disagree": 0, "too_close_to_tell": 2}}, "r²SCAN against r²SCAN+rVV10": {"on_each_member's_sign": {"agree": 4, "disagree": 0}, "on_each_pair's_order": {"agree": 4, "disagree": 0, "too_close_to_tell": 2}, "mean_difference": 0.005, "mean_absolute_difference_as_percent_of_the_mean_size": 0.1, "mean_absolute_difference_in_changes_between_members_as_percent_of_their_mean_size": 7.4}, "PBEsol against r²SCAN+rVV10": {"on_each_member's_sign": {"agree": 4, "disagree": 0}, "on_each_pair's_order": {"agree": 4, "disagree": 0, "too_close_to_tell": 2}, "mean_difference": -0.525, "mean_absolute_difference_as_percent_of_the_mean_size": 12.2, "mean_absolute_difference_in_changes_between_members_as_percent_of_their_mean_size": 7.4}, "LDA against r²SCAN+rVV10": {"on_each_member's_sign": {"agree": 4, "disagree": 0}, "on_each_pair's_order": {"agree": 4, "disagree": 0, "too_close_to_tell": 2}, "mean_difference": -0.51, "mean_absolute_difference_as_percent_of_the_mean_size": 11.9, "mean_absolute_difference_in_changes_between_members_as_percent_of_their_mean_size": 18.5}, "HSE06 against r²SCAN+rVV10": {"on_each_member's_sign": {"agree": 4, "disagree": 0}, "on_each_pair's_order": {"agree": 4, "disagree": 0, "too_close_to_tell": 2}, "mean_difference": 1.11, "mean_absolute_difference_as_percent_of_the_mean_size": 25.8, "mean_absolute_difference_in_changes_between_members_as_percent_of_their_mean_size": 13.0}}}, {"quantity": "the barrier to uniform reversal by the tetragonal structure, in meV per formula unit", "methods_and_checks": ["DFT, from structures that the learned potential PET-MAD proposed. Each semilocal functional has its own relaxations, and any other method is a single point on those of r²SCAN+rVV10. A barrier is its top over the starting state, so it leaves out the larger climb from any lower structure on the way. Barriers have no measured values. The nearest checks against measurements follow, for r²SCAN+rVV10. The steepest slope of a uniform reversal's energy against its polarisation, on the route where it's least, against the coercive fields along c of (111) HfO2 films with Ce, Y or Zr: 7.7 times as large on 5 values (mark 50%). This missed our marks. Films switch by nuclei and moving walls."], "members": [{"member": "Al", "r²SCAN+rVV10": 34.9, "r²SCAN": 33.0, "PBEsol": 34.9, "LDA": 33.2, "HSE06": 33.6}, {"member": "Sc", "r²SCAN+rVV10": 51.9, "r²SCAN": 49.6, "PBEsol": 49.4, "LDA": 47.3, "HSE06": 49.1}, {"member": "Y", "r²SCAN+rVV10": 50.2, "r²SCAN": 49.1, "PBEsol": 47.5, "LDA": 45.2, "HSE06": 47.2}, {"member": "La", "r²SCAN+rVV10": 55.9, "r²SCAN": 53.1, "PBEsol": 52.3, "LDA": 50.7, "HSE06": 52.5}], "agreement": {"margin": 2.0, "all methods": {"on_each_member's_sign": {"agree": 4, "disagree": 0}, "on_each_pair's_order": {"agree": 5, "disagree": 0, "too_close_to_tell": 1}}, "r²SCAN against r²SCAN+rVV10": {"on_each_member's_sign": {"agree": 4, "disagree": 0}, "on_each_pair's_order": {"agree": 5, "disagree": 0, "too_close_to_tell": 1}, "mean_difference": -2.02, "mean_absolute_difference_as_percent_of_the_mean_size": 4.2, "mean_absolute_difference_in_changes_between_members_as_percent_of_their_mean_size": 8.5}, "PBEsol against r²SCAN+rVV10": {"on_each_member's_sign": {"agree": 4, "disagree": 0}, "on_each_pair's_order": {"agree": 5, "disagree": 0, "too_close_to_tell": 1}, "mean_difference": -2.2, "mean_absolute_difference_as_percent_of_the_mean_size": 4.6, "mean_absolute_difference_in_changes_between_members_as_percent_of_their_mean_size": 17.0}, "LDA against r²SCAN+rVV10": {"on_each_member's_sign": {"agree": 4, "disagree": 0}, "on_each_pair's_order": {"agree": 5, "disagree": 0, "too_close_to_tell": 1}, "mean_difference": -4.12, "mean_absolute_difference_as_percent_of_the_mean_size": 8.6, "mean_absolute_difference_in_changes_between_members_as_percent_of_their_mean_size": 16.8}, "HSE06 against r²SCAN+rVV10": {"on_each_member's_sign": {"agree": 4, "disagree": 0}, "on_each_pair's_order": {"agree": 5, "disagree": 0, "too_close_to_tell": 1}, "mean_difference": -2.62, "mean_absolute_difference_as_percent_of_the_mean_size": 5.4, "mean_absolute_difference_in_changes_between_members_as_percent_of_their_mean_size": 10.0}}}, {"quantity": "the barrier to uniform reversal across the cation planes, in meV per formula unit", "methods_and_checks": ["DFT, from structures that the learned potential PET-MAD proposed. Each semilocal functional has its own relaxations, and any other method is a single point on those of r²SCAN+rVV10. A barrier is its top over the starting state, so it leaves out the larger climb from any lower structure on the way. Barriers have no measured values. The nearest checks against measurements follow, for r²SCAN+rVV10. The steepest slope of a uniform reversal's energy against its polarisation, on the route where it's least, against the coercive fields along c of (111) HfO2 films with Ce, Y or Zr: 7.7 times as large on 5 values (mark 50%). This missed our marks. Films switch by nuclei and moving walls."], "members": [{"member": "Al", "r²SCAN+rVV10": 125.2, "r²SCAN": 140.1, "PBEsol": 129.2, "LDA": 123.2, "HSE06": 160.5}, {"member": "Sc", "r²SCAN+rVV10": 114.6, "r²SCAN": 126.4, "PBEsol": 119.8, "LDA": 116.6, "HSE06": 145.7}, {"member": "Y", "r²SCAN+rVV10": 123.3, "r²SCAN": 134.8, "PBEsol": 128.1, "LDA": 125.6, "HSE06": 154.7}, {"member": "La", "r²SCAN+rVV10": 127.5, "r²SCAN": 138.3, "PBEsol": 130.3, "LDA": 129.0, "HSE06": 156.9}], "agreement": {"margin": 2.0, "all methods": {"on_each_member's_sign": {"agree": 4, "disagree": 0}, "on_each_pair's_order": {"agree": 4, "disagree": 2}}, "r²SCAN against r²SCAN+rVV10": {"on_each_member's_sign": {"agree": 4, "disagree": 0}, "on_each_pair's_order": {"agree": 4, "disagree": 0, "too_close_to_tell": 2}, "mean_difference": 12.3, "mean_absolute_difference_as_percent_of_the_mean_size": 10.0, "mean_absolute_difference_in_changes_between_members_as_percent_of_their_mean_size": 31.0}, "PBEsol against r²SCAN+rVV10": {"on_each_member's_sign": {"agree": 4, "disagree": 0}, "on_each_pair's_order": {"agree": 4, "disagree": 0, "too_close_to_tell": 2}, "mean_difference": 4.2, "mean_absolute_difference_as_percent_of_the_mean_size": 3.4, "mean_absolute_difference_in_changes_between_members_as_percent_of_their_mean_size": 19.7}, "LDA against r²SCAN+rVV10": {"on_each_member's_sign": {"agree": 4, "disagree": 0}, "on_each_pair's_order": {"agree": 5, "disagree": 0, "too_close_to_tell": 1}, "mean_difference": 0.95, "mean_absolute_difference_as_percent_of_the_mean_size": 1.6, "mean_absolute_difference_in_changes_between_members_as_percent_of_their_mean_size": 33.0}, "HSE06 against r²SCAN+rVV10": {"on_each_member's_sign": {"agree": 4, "disagree": 0}, "on_each_pair's_order": {"agree": 4, "disagree": 1, "too_close_to_tell": 1}, "mean_difference": 31.8, "mean_absolute_difference_as_percent_of_the_mean_size": 25.9, "mean_absolute_difference_in_changes_between_members_as_percent_of_their_mean_size": 44.3}}}, {"quantity": "the barrier on the lowest free path found, in meV per formula unit", "methods_and_checks": ["DFT, from structures that the learned potential PET-MAD proposed. Each semilocal functional has its own relaxations, and any other method is a single point on those of r²SCAN+rVV10. A barrier is its top over the starting state, so it leaves out the larger climb from any lower structure on the way. On a free path the rows of atoms needn't reverse in step, so its barrier depends on the cell's size. The main method is r²SCAN+rVV10. The other methods have only the saddle that is highest in the main one. Barriers have no measured values. The nearest checks against measurements follow, for r²SCAN+rVV10. The steepest slope of a uniform reversal's energy against its polarisation, on the route where it's least, against the coercive fields along c of (111) HfO2 films with Ce, Y or Zr: 7.7 times as large on 5 values (mark 50%). This missed our marks. Films switch by nuclei and moving walls."], "members": [{"member": "Al", "r²SCAN+rVV10": 34.0, "r²SCAN": 32.1, "PBEsol": 33.8, "LDA": 32.5, "HSE06": 32.1}, {"member": "Sc", "note": "Its own record lists a doubt. The free path's top lies at 2.39 eV a cell in PET-MAD and 1.36 in r²SCAN+rVV10, where an atom has moved 0.46 Å from the path. So the search is a poor guide here, and it wasn't tested that this saddle still joins the two states.", "r²SCAN+rVV10": 42.5, "r²SCAN": 39.4, "PBEsol": 41.2, "LDA": 40.3, "HSE06": 38.5}, {"member": "Y", "r²SCAN+rVV10": 42.0, "r²SCAN": 40.6, "PBEsol": 38.8, "LDA": 32.4, "HSE06": 40.0}, {"member": "La", "note": "Its own record lists a doubt. The free path's top lies at 2.19 eV a cell in PET-MAD and 1.56 in r²SCAN+rVV10, where an atom has moved 0.54 Å from the path. So the search is a poor guide here, and it wasn't tested that this saddle still joins the two states.", "r²SCAN+rVV10": 49.0, "r²SCAN": 42.9, "PBEsol": 45.8, "LDA": 47.9, "HSE06": 41.2}], "agreement": {"margin": 2.0, "all methods": {"on_each_member's_sign": {"agree": 4, "disagree": 0}, "on_each_pair's_order": {"agree": 3, "disagree": 0, "too_close_to_tell": 3}}, "r²SCAN against r²SCAN+rVV10": {"on_each_member's_sign": {"agree": 4, "disagree": 0}, "on_each_pair's_order": {"agree": 5, "disagree": 0, "too_close_to_tell": 1}, "mean_difference": -3.12, "mean_absolute_difference_as_percent_of_the_mean_size": 7.5, "mean_absolute_difference_in_changes_between_members_as_percent_of_their_mean_size": 33.6}, "PBEsol against r²SCAN+rVV10": {"on_each_member's_sign": {"agree": 4, "disagree": 0}, "on_each_pair's_order": {"agree": 5, "disagree": 0, "too_close_to_tell": 1}, "mean_difference": -1.98, "mean_absolute_difference_as_percent_of_the_mean_size": 4.7, "mean_absolute_difference_in_changes_between_members_as_percent_of_their_mean_size": 24.0}, "LDA against r²SCAN+rVV10": {"on_each_member's_sign": {"agree": 4, "disagree": 0}, "on_each_pair's_order": {"agree": 4, "disagree": 0, "too_close_to_tell": 2}, "mean_difference": -3.6, "mean_absolute_difference_as_percent_of_the_mean_size": 8.6, "mean_absolute_difference_in_changes_between_members_as_percent_of_their_mean_size": 57.6}, "HSE06 against r²SCAN+rVV10": {"on_each_member's_sign": {"agree": 4, "disagree": 0}, "on_each_pair's_order": {"agree": 4, "disagree": 0, "too_close_to_tell": 2}, "mean_difference": -3.92, "mean_absolute_difference_as_percent_of_the_mean_size": 9.4, "mean_absolute_difference_in_changes_between_members_as_percent_of_their_mean_size": 43.3}}}, {"quantity": "the polarisation that reverses by the tetragonal structure, in μC/cm²", "methods_and_checks": ["DFT, from structures that the learned potential PET-MAD proposed. Each semilocal functional has its own relaxations, and any other method is a single point on those of r²SCAN+rVV10. The nearest checks against measurements follow, for r²SCAN+rVV10. The polarisation by the tetragonal route, against spontaneous ones inferred from Y-doped HfO2 films: 12% off on 3 values (mark 20%). This met our marks. That polarisation, against √3 times the remanent one of (111) HfO2 films with Ce, Y or Zr: 2.1 times as large on 5 values (mark 20%); the changes are 46% off; 2 of 2 go the right way. This missed our marks. A remanent value counts only the part of a film that is polar and switches."], "members": [{"member": "Al", "r²SCAN+rVV10": 45.1, "r²SCAN": 42.7, "PBEsol": 46.2, "LDA": 48.4}, {"member": "Sc", "r²SCAN+rVV10": 52.8, "r²SCAN": 50.8, "PBEsol": 53.6, "LDA": 55.7}, {"member": "Y", "r²SCAN+rVV10": 52.6, "r²SCAN": 50.5, "PBEsol": 53.2, "LDA": 55.3}, {"member": "La", "r²SCAN+rVV10": 51.9, "r²SCAN": 49.7, "PBEsol": 52.5, "LDA": 54.5}], "agreement": {"margin": 0.3, "all methods": {"on_each_member's_sign": {"agree": 4, "disagree": 0}, "on_each_pair's_order": {"agree": 5, "disagree": 0, "too_close_to_tell": 1}}, "r²SCAN against r²SCAN+rVV10": {"on_each_member's_sign": {"agree": 4, "disagree": 0}, "on_each_pair's_order": {"agree": 5, "disagree": 0, "too_close_to_tell": 1}, "mean_difference": -2.17, "mean_absolute_difference_as_percent_of_the_mean_size": 4.3, "mean_absolute_difference_in_changes_between_members_as_percent_of_their_mean_size": 5.5}, "PBEsol against r²SCAN+rVV10": {"on_each_member's_sign": {"agree": 4, "disagree": 0}, "on_each_pair's_order": {"agree": 5, "disagree": 0, "too_close_to_tell": 1}, "mean_difference": 0.775, "mean_absolute_difference_as_percent_of_the_mean_size": 1.5, "mean_absolute_difference_in_changes_between_members_as_percent_of_their_mean_size": 7.1}, "LDA against r²SCAN+rVV10": {"on_each_member's_sign": {"agree": 4, "disagree": 0}, "on_each_pair's_order": {"agree": 5, "disagree": 0, "too_close_to_tell": 1}, "mean_difference": 2.88, "mean_absolute_difference_as_percent_of_the_mean_size": 5.7, "mean_absolute_difference_in_changes_between_members_as_percent_of_their_mean_size": 9.7}}}, {"quantity": "the polarisation that reverses across the cation planes, in μC/cm²", "methods_and_checks": ["DFT, from structures that the learned potential PET-MAD proposed. Each semilocal functional has its own relaxations, and any other method is a single point on those of r²SCAN+rVV10. The nearest checks against measurements follow, for r²SCAN+rVV10. The polarisation by the tetragonal route, against spontaneous ones inferred from Y-doped HfO2 films: 12% off on 3 values (mark 20%). This met our marks. That polarisation, against √3 times the remanent one of (111) HfO2 films with Ce, Y or Zr: 2.1 times as large on 5 values (mark 20%); the changes are 46% off; 2 of 2 go the right way. This missed our marks. A remanent value counts only the part of a film that is polar and switches."], "members": [{"member": "Al", "r²SCAN+rVV10": 69.6, "r²SCAN": 71.4, "PBEsol": 69.2, "LDA": 68.6}, {"member": "Sc", "r²SCAN+rVV10": 64.1, "r²SCAN": 65.5, "PBEsol": 63.9, "LDA": 63.6}, {"member": "Y", "r²SCAN+rVV10": 64.4, "r²SCAN": 65.8, "PBEsol": 64.3, "LDA": 64.1}, {"member": "La", "r²SCAN+rVV10": 63.9, "r²SCAN": 65.3, "PBEsol": 63.9, "LDA": 63.6}], "agreement": {"margin": 0.3, "all methods": {"on_each_member's_sign": {"agree": 4, "disagree": 0}, "on_each_pair's_order": {"agree": 4, "disagree": 0, "too_close_to_tell": 2}}, "r²SCAN against r²SCAN+rVV10": {"on_each_member's_sign": {"agree": 4, "disagree": 0}, "on_each_pair's_order": {"agree": 4, "disagree": 0, "too_close_to_tell": 2}, "mean_difference": 1.5, "mean_absolute_difference_as_percent_of_the_mean_size": 2.3, "mean_absolute_difference_in_changes_between_members_as_percent_of_their_mean_size": 6.9}, "PBEsol against r²SCAN+rVV10": {"on_each_member's_sign": {"agree": 4, "disagree": 0}, "on_each_pair's_order": {"agree": 4, "disagree": 0, "too_close_to_tell": 2}, "mean_difference": -0.175, "mean_absolute_difference_as_percent_of_the_mean_size": 0.3, "mean_absolute_difference_in_changes_between_members_as_percent_of_their_mean_size": 7.5}, "LDA against r²SCAN+rVV10": {"on_each_member's_sign": {"agree": 4, "disagree": 0}, "on_each_pair's_order": {"agree": 4, "disagree": 0, "too_close_to_tell": 2}, "mean_difference": -0.525, "mean_absolute_difference_as_percent_of_the_mean_size": 0.8, "mean_absolute_difference_in_changes_between_members_as_percent_of_their_mean_size": 13.2}}}]}